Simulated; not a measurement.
{"formula": "BaMgSn", "space_group": "Pnma", "property": "electronic permittivity and Born charges", "method": {"name": "HSE06 perturbation theory, with the ions held, on the structure from r²SCAN", "program": "dft", "known_error": "In our tests of HSE06 on 19 crystals without moments, the electronic permittivity was typically 2% from the measured one, and at worst 35% too low."}, "notes": ["The structure's stability wasn't tested in HSE06.", "The remaining notes are on the crystal's structure and ground state.", "The ground state's two gaps alone don't show whether spin–orbit coupling has inverted the bands.", "With spin–orbit coupling a gap in r²SCAN is usually too narrow, unless the bands are inverted, so it needn't be nearer the real one than the gap without."], "caution": "Some of these results are doubtful; see the notes after them.", "structure": {"cell": {"a": 8.607, "b": 5.102, "c": 8.881}, "sites": [["Ba", "4c", 0.0056, 0.25, 0.1912], ["Mg", "4c", 0.1513, 0.25, 0.5733], ["Sn", "4c", 0.2937, 0.25, 0.898]], "relaxed_in": "r²SCAN", "starting_structure": "a calculated one from the Open Quantum Materials Database"}, "values": {"electronic_permittivity": null, "refractive_index": null, "principal_refractive_indices": null, "birefringence": null, "reflectance_below_the_gap": null, "electronic_polarisability_Å3_per_formula_unit": null, "electronic_permittivity_tensor": null, "born_charges_e": null}, "ground_state": {"method": "r²SCAN", "program": "dft", "energy_above_hull_meV_per_atom": 27, "magnetic_order": "none"}, "notes_on_the_results": {"notes": ["The numbers that follow are only as calculated, and are too unsure to count as results. The response to a field didn't converge with the k-points of our usual mesh, and no finer one was run.", "Electronic permittivity ε∞, with the ions held: 15.55 along a, 18.65 along b and 17.24 along c, with a mean of 17.15. Well below the gap and above the vibrations, the mean gives a refractive index of 4.141, and the birefringence is 0.375.", "Born charges in e, as means over directions: Ba +2.37, Mg +1.57 (principal values +1.01, +1.75 and +1.95), Sn −3.94.", "Where the gap without exact exchange is narrow or closed, as it is here, HSE06's electronic permittivity can be far off.", "Spin–orbit coupling more than halves the gap in r²SCAN, so these values, which leave it out, may be far off.", "The remaining notes are on the crystal's structure and ground state.", "The crystal lies 27 meV per atom above another structure of this formula, in space group P4/nmm.", "In r²SCAN, a gap as narrow as this crystal's is often half the real one, or less."]}, "run_times": {"this_property": ["HSE06 single point (12 atoms, 24 k-points): 46 s on 16 vCPUs (Intel Xeon).", "HSE06 DFPT permittivity and Born charges with their ground state (12 atoms, 24 k-points): 29 min on 32 vCPUs (Intel Xeon).", "Together these used 16 vCPU-hours."]}}